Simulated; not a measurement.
{"formula": "Hf2SnC", "space_group": "P6_3/mmc", "property": "the elastic constants, and the bulk, shear and Young's moduli", "method": {"name": "small strains, starting from the crystal as relaxed in LDA", "program": "our DFT code", "run_in": "LDA", "as_run": ["Our DFT code strained the relaxed crystal, in LDA."], "in_general": "The cell is strained slightly along each independent direction, its atoms are relaxed, and the elastic constants are read from the stresses, in the ground state's own method and magnetic order. The moduli are Hill's means for a dense polycrystal at 0 K. They say how a perfect crystal gives at first, and nothing of when it yields or breaks. Our DFT code, VASP or ABINIT gives the forces and stresses, and our own scripts fit the constants to them. Outside our DFT code they also relax the atoms, and they correct VASP's stress for its cutoff."}, "notes": ["Our DFT code strained the relaxed crystal, in LDA."], "structure": {"cell": {"a": 3.273, "c": 14.259}, "sites": [["Hf", "4f", "1/3", "2/3", 0.5853], ["Sn", "2c", "1/3", "2/3", 0.25], ["C", "2a", 0, 0, 0]], "relaxed_in": "LDA", "starting_structure": "a calculated one from the Materials Project"}, "values": {"bulk_modulus_in_GPa": 158, "shear_modulus_in_GPa": 97, "Young's_modulus_in_GPa": 241}, "notes_on_the_results": {"notes": ["Elastic constants in GPa (atoms relaxed under strains of about 2%, x along a and y in the plane of a and b): C₁₁ = 271, C₁₂ = 71.6, C₁₃ = 117, C₃₃ = 272, C₄₄ = 111.", "A polycrystal, by Hill's mean: bulk modulus 158 GPa, shear modulus 96.6 GPa, Young's modulus 241 GPa, Poisson's ratio 0.25."]}, "run_times": {"this_calculation": ["Our DFT code, LDA relaxation in a fixed cell for the elastic constants, 4 runs (8 atoms, 2,205 k-points): from 13 s (3 steps) to 84 s (5 steps) on 16 vCPUs (AMD EPYC), summing to 3.0 min."]}}